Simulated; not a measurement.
{"film": "amorphous In–Zn oxide (In:Zn = 1:2)", "defect": "an oxygen vacancy", "method": "Plane-wave PAW DFT in VASP 6.6.1, with the potentials In_d, Ga_d_GW, Zn, O and H, at 450 eV, in a periodic amorphous cell of about 72 metal atoms, made self-consistent at the one k-point (¼, ¼, ¼). Each run begins with a rough one in PBEsol, which in a charged cell gives a BRMIX warning, as it starts from neutral atoms. Every run is a single point at a structure that r²SCAN relaxed in our DFT code, in a cell that a learned potential had quenched. A defect's structure is a minimum from a search about one site. It needn't be the lowest there, nor its charge the stable one. The cell has one defect for about 100 O, and a uniform background cancels any charge. Its O are matched to the perfect film's by the least movement, which also names any vacant site, and a distance from the defect is from the nearest of that site and its H. r²SCAN and LAK are meta-GGAs, and HSE06 is a screened hybrid. A quadrupole coupling, as NMR sees it, is C_Q = eQV_zz/h, where V_zz is the largest principal value in size of the electric field gradient at the nucleus, with the atoms at rest and no spin. η is that tensor's asymmetry, from 0 to 1, and near 1 the sign of C_Q means little. Q is 2.85783 for ²H, −25.58 for ¹⁷O, 772 for ¹¹⁵In, 107 for ⁷¹Ga and 122 for ⁶⁷Zn, in mb (Pyykkö, Mol. Phys. 116, 1328, 2018), the last good to 8%. The cores are frozen, so their polarisation is left out. The atoms described are any H, any hydroxyl's O, the nearest metal to any H on metal and, where electrons are trapped, the nearby metal or pair of metals whose spheres gain most s electrons in r²SCAN. Beside an H, those must also match the metals that hold the electrons in our DFT code. If that leaves no O or no metal, the most changed one is added, which is that within 4 Å whose 1s level the defect moves most, up or down. In, Ga and Zn count as bonded to O within 2.65, 2.35 and 2.5 Å, and to H within 2.45, 2.2 and 2.25, and H to O within 1.3.", "film's_making": "The film is modelled by 7 cubic, periodic and stoichiometric cells of 156 atoms, with no surface and no hydrogen of their own. A learned potential cooled each from a melt, at 10 K/ps from 1,900 to 700 K, at no pressure. 1 more of this film's cells was dropped for beginning to crystallise. r²SCAN relaxed the cells to zero pressure, though a cube keeps a shear stress of about 1 GPa, and aged them: it put a vacancy (neutral, and +2) or a proton at each O, or a hydride beside each metal atom, relaxed, undid that and relaxed again, and kept any form that was over 0.04 eV lower with no O–O or metal–metal bond. A wider search can still find lower ones. A sputtered or ALD film isn't made so, and its structure may differ.", "known_errors": "Against PySCF's r²SCAN with all electrons in 11 small molecules, the gradients at In, Ga and Zn were on average 10 to 12% too small with the usual potentials, and 2 to 4% with semicore ones, which free the next s and p shells. With either they were about 4% too small at O, and 3% too large at H. In four cells of amorphous InGaZnO₄, semicore potentials raised In's by 10%, Ga's by 9% and Zn's by 4%. No value here is corrected for that. In five defects' cells with the usual potentials, a cutoff of 600 eV or four k-points moved an element's in r²SCAN by under 1% on average. No larger cell was tried, and no second code has repeated a film.", "lab_check": "Against seven measured couplings of Zn, Ga and O in crystalline oxides and hydroxides, r²SCAN's median miss was 20%, which misses our bar of 15%, LAK's 20% and HSE06's 18%. r²SCAN's were 20 to 26% too small at three Ga, 43% at the one Zn, and up to 17% too large at three O. With semicore potentials, which we tried afterwards, its median miss was 18%. We found none at In or H, or in a film.", "series": "Quadrupole couplings: oxygen vacancies in amorphous In–Zn oxide (In:Zn = 1:2)", "cell": {"name": "cell 1, site 131", "atoms_with_no_defect": "In24 Zn48 O84", "side_Å": 12.46, "film's_density_g/cm³": 6.17}, "charge": "0", "metals_about_the_vacant_site_in_the_perfect_film": "In2Zn3", "atoms_within_4_Å_of_the_defect_or_described_below,_by_their_numbers_in_this_cell,_xyz_in_Å": "the vacant site: 0.00 0.00 0.00; Zn 55: -0.19 1.92 0.54; In 11: 0.38 0.62 -1.90; Zn 58: -2.04 -0.63 -0.23; In 8: 1.26 -1.78 -0.26; O 141: -0.85 -2.24 -0.51; O 147: -2.11 1.35 0.18; Zn 69: -0.58 -0.74 2.36; O 128: -0.07 1.16 2.37; O 94: 0.64 -2.19 1.84; O 127: 1.06 -1.50 -2.38; O 139: -1.69 -0.47 -2.51; O 109: 2.86 -0.89 0.72; Zn 62: 3.18 0.85 -0.21; O 134: -2.51 -1.18 1.79; O 105: 2.53 0.85 -1.99; O 120: -0.81 2.51 -2.36; Zn 35: -0.75 -2.36 -2.63; In 18: 1.93 1.45 2.99; O 133: 0.52 3.74 0.94; In 20: -2.82 2.18 -1.60; In 23: -0.79 -3.65 1.16; O 149: 3.06 2.07 1.33", "about_this_form": ["In r²SCAN this form's highest filled level lies over the conduction edge or within 0.3 eV of it, so in a larger cell the band may take its electrons."], "nuclei": [{"nucleus": "¹⁷O of atom 141", "is": "the most changed O within 4 Å", "neighbours_(and_how_many_O_each_metal_has)": "Zn at 2.02 Å (5 O), Zn at 2.13 Å (5 O), In at 2.17 Å (5 O), In at 2.19 Å (5 O)", "from_the_defect_Å": 2.45, "in_the_perfect_film": "Zn at 2.05 Å (4 O), In at 2.19 Å (5 O), In at 2.22 Å (6 O), In at 2.30 Å (5 O), Zn at 2.33 Å (5 O)", "moved_from_there_Å": 1.13, "in_the_perfect_film_in_r²SCAN": {"C_Q_MHz": -2.46, "η": 0.63}, "C_Q_MHz": {"r²SCAN": 1.62, "LAK": 1.64, "HSE06": -1.62}, "η": {"r²SCAN": 0.95, "LAK": 0.93, "HSE06": 0.96}}, {"nucleus": "¹¹⁵In of atom 11", "is": "a metal with a share of the trapped electrons", "neighbours": "O at 2.17, 2.19, 2.28, 2.28 and 2.41 Å; nearest metal Zn at 2.83 Å", "from_the_defect_Å": 2.04, "in_the_perfect_film": "O at 2.11, 2.17, 2.17, 2.18, 2.19 and 2.19 Å; nearest metal Zn at 3.02 Å", "moved_from_there_Å": 0.31, "s_electrons_gained_in_r²SCAN": 0.12, "in_the_perfect_film_in_r²SCAN": {"C_Q_MHz": 47, "η": 0.96}, "C_Q_MHz": {"r²SCAN": -190, "LAK": -210, "HSE06": -213}, "η": {"r²SCAN": 0.83, "LAK": 0.74, "HSE06": 0.79}}], "other_atoms_within_4_Å": {"columns": "the atom (and its neighbours), its distance from the defect in Å, C_Q in MHz in the perfect film in r²SCAN, the same here in r²SCAN, LAK and HSE06, and η here in r²SCAN", "rows": ["Zn 55 (3 O, was 4 O) 2.00 22.7 17.9 17.2 17.3 0.42", "Zn 58 (5 O) 2.15 15.6 -15.5 -15.9 -15.9 0.23", "In 8 (5 O, was 6 O) 2.19 -151 221 216 234 0.94", "O 147 (InZn3) 2.51 2.50 -1.62 -1.57 -1.90 0.13", "Zn 69 (4 O) 2.54 21.8 14.2 14.5 14.3 0.73", "O 128 (In2Zn2) 2.64 -1.79 -2.06 -2.02 -2.20 0.41", "O 94 (In3Zn) 2.93 2.43 -2.23 -2.14 -2.30 0.80", "O 127 (In2Zn2) 3.01 1.78 2.01 1.92 1.97 0.76", "O 139 (In3Zn2, was In2Zn2) 3.06 1.95 2.25 2.09 2.37 0.35", "O 109 (In3Zn) 3.08 2.83 2.94 -2.77 -3.04 1.00", "Zn 62 (4 O) 3.30 -18.1 -21.7 -22.0 -22.6 0.56", "O 134 (InZn3) 3.30 4.67 4.12 3.91 4.27 0.34", "O 105 (In2Zn) 3.33 4.82 2.91 2.65 3.10 0.48", "O 120 (In3Zn) 3.54 2.38 1.86 1.61 2.01 0.71", "Zn 35 (5 O, was 4 O) 3.62 -17.0 -11.8 -12.1 -11.9 0.48", "In 18 (5 O) 3.84 -151 -144 -142 -152 0.85", "O 133 (Zn4) 3.89 3.11 2.52 2.35 2.63 0.26", "In 20 (5 O) 3.91 -221 -197 -195 -207 0.55", "In 23 (5 O) 3.91 211 174 173 182 0.27", "O 149 (InZn3) 3.93 -2.31 2.16 2.06 2.28 0.88"]}, "run_times": ["r²SCAN ground state, with core levels and field gradients, in VASP, 2 runs (155 to 156 atoms): 376 to 585 s each on 16 vCPUs (AMD EPYC).", "LAK ground state, with core levels and field gradients, in VASP (155 atoms): 515 s on 16 vCPUs (AMD EPYC).", "HSE06 ground state, with core levels and field gradients, in VASP (155 atoms): 1,912 s on 16 vCPUs (Intel Xeon)."]}